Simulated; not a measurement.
{"formula": "Li2AlF5", "space_group": "Cmcm", "property": "electric field gradients and quadrupole couplings", "method": {"name": "r²SCAN", "program": "dft", "known_error": "In our tests on 74 crystals, 83 quadrupole couplings of various elements lay typically 10% from the measured ones, and within 25% four times in five, though small ones can be far off."}, "notes": ["The gradients are for atoms at rest. Vzz is the tensor's principal value of largest size. A coupling is the size of eQVzz/h, for the isotope's tabulated quadrupole moment Q (Stone, IAEA, INDC(NDS)-0833, 2021). A site's number counts its element's sites in the structure's order.", "The remaining notes are on the crystal's structure and ground state.", "The gap of a halide in r²SCAN is typically 25 to 35% too narrow, by our tests."], "values": {"sites": {"Li": {"Vzz_1e21_V_per_m2": -0.071, "asymmetry": 0.24, "isotope": "7Li", "quadrupole_coupling_size_MHz": 0.069, "highest_NQR_line_MHz": 0.035}, "Al": {"Vzz_1e21_V_per_m2": 1.52, "asymmetry": 0.21, "Vzz_axis": "along a (towards a neighbouring F)", "isotope": "27Al", "quadrupole_coupling_size_MHz": 5.4, "highest_NQR_line_MHz": 1.61}, "F1": {"Vzz_1e21_V_per_m2": 10.5, "asymmetry": 0.05}, "F2": {"Vzz_1e21_V_per_m2": 6.55, "asymmetry": 0.28}, "F3": {"Vzz_1e21_V_per_m2": 5.25, "asymmetry": 0.61}}}, "structure": {"cell": {"a": 3.602, "b": 9.882, "c": 9.649}, "sites": [["Li", "8f", 0, 0.1214, 0.0661], ["Al", "4c", 0, 0.8132, 0.25], ["F", "4c", 0, 0.2984, 0.25], ["F", "8f", 0, 0.0606, 0.6195], ["F", "8f", 0, 0.3133, 0.6129]], "relaxed_in": "r²SCAN", "starting_structure": "a calculated one from the Alexandria database"}, "ground_state": {"method": "r²SCAN", "program": "dft", "energy_above_hull_meV_per_atom": 19, "magnetic_order": "none"}, "notes_on_the_results": {"notes": ["By Löwdin's projections, Al's p orbital along the axis of Vzz holds 0.36 electrons, and the two across it 0.37 each on average. These counts move charge from anions to cations, so they compare only between sites with like neighbours, and to about 0.03 electron. In our tests an imbalance of under 0.2 electron followed the gradient poorly."]}, "run_times": {"this_property": ["r²SCAN single point with electric field gradients (16 atoms, 240 k-points): 18 s on 4 vCPUs (Intel Xeon).", "r²SCAN single point (16 atoms, 240 k-points): 24 s on 4 vCPUs (Intel Xeon).", "Together these used 2.8 vCPU-minutes."]}}